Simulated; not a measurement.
{"formula": "SiTe2", "space_group": "P-3m1", "property": "electron–phonon coupling and superconductivity", "method": {"name": "Harmonic phonons and their coupling to the electrons by linear response in PBEsol, with spin–orbit coupling, and then the isotropic Eliashberg equations, with an assumed μ* of 0.13, the conventional value (arXiv:cond-mat/9604124), which we take at the phonons' root mean square energy", "program": "dft", "known_error": "In our tests on 11 heavy superconductors it gave 0.4 to 3.4 times the measured transition temperatures, and typically 0.8 times."}, "notes": ["The mesh of phonons stands for a supercell 15 Å wide. The electrons' smearing of 0.4 eV, with which the phonons were calculated, can hide a weak charge-density wave. For the sums over the Fermi surface, the phonons and their coupling were interpolated onto a much denser mesh.", "Our own script gets the gap at 0 K, which is Δ and not 2Δ, from the isotropic transition by Mitrović's fit, the coherence length from that gap, and the penetration depth from λ and the plasma energy, as means over directions for a crystal without defects.", "It's in PBEsol since the DFT code's linear response in r²SCAN doesn't take spin–orbit coupling.", "The remaining notes are on the crystal's structure and ground state.", "A real form can lie above another if it is made at high pressure or temperature. DFT can also misrank two forms, as r²SCAN puts rutile above anatase, and hcp Co above bcc."], "caution": "Some of these results are doubtful; see the notes after them.", "structure": {"cell": {"a": 3.788, "c": 6.74}, "sites": [["Si", "1a", 0, 0, 0], ["Te", "2d", "1/3", "2/3", 0.2386]], "relaxed_in": "r²SCAN+rVV10", "starting_structure": "a calculated one from the Materials Project"}, "values": {"electron_phonon_coupling_lambda": 0.78, "lambda_by_the_element_that_moves": {"Si": 0.14, "Te": 0.64}, "three_lowest_branches_share_of_lambda_percent": 62, "most_strongly_coupled_share_of_the_zone_that_gives_half_of_lambda_percent": 37, "superconducting_temperature_K": 3.1, "superconducting_temperature_at_other_mu_star_K": {"0.10": 4.1, "0.16": 2.3}, "superconducting_temperature_anisotropic_K": 3.2, "superconducting_temperature_by_mcmillans_formula_K": 3.5, "superconducting_temperature_by_allen_and_dynes_formula_K": 3.7, "superconducting_gap_meV": 0.49, "gap_spread_percent": 29, "london_penetration_depth_nm": 69, "coherence_length_nm": 140, "sommerfeld_coefficient_with_phonon_enhancement_mJ_per_K2_per_mol_of_formula_units": 5.7, "states_of_both_spins_at_fermi_level_per_eV_per_atom": 0.45, "plasma_energy_eV": 3.8, "root_mean_square_fermi_speed_1e6_m_per_s": 0.57, "coupling_weighted_logarithmic_mean_phonon_energy_meV": 8.5, "coupling_weighted_root_mean_square_phonon_energy_meV": 14, "lambda_times_mean_square_phonon_energy_meV2": 160, "phonon_energy_below_which_half_of_lambda_lies_meV": 9.5, "highest_phonon_energy_meV": 38}, "ground_state": {"method": "r²SCAN+rVV10", "program": "dft", "energy_above_hull_meV_per_atom": 121, "magnetic_order": "none"}, "notes_on_the_results": {"notes": ["The values aren't for the structure given, but for the one to which it relaxes again in PBEsol without dispersion forces or spin–orbit coupling, where its volume is 3.3% smaller.", "The anisotropic transition temperature is from equations that let the gap vary over the Fermi surface, and follow the density of states away from the Fermi level. At a quarter of that temperature, the middle 90% of the states at the Fermi level have gaps of 0.44 to 0.58 meV, a spread of 29% of their mean.", "With an eighth of the points on the mesh for the Fermi surface, λ comes out 2% lower, and the transition 0.1 K lower. The full mesh's density of states is within 3% of the converged one. There were 2 runs, in which the phonons' mesh, the k-points and the Fermi surface's mesh stood for supercells of the following widths. At 11, 34 and 90 Å, the softest phonons depended much on their interpolation, and λ was 0.77. The run at 15, 29 and 117 Å gave this result. At q = (0.5, 0, 0.5) in the reciprocal axes of the cell that is given, where a distortion would double the primitive cell, the phonons are merely interpolated, so an instability there could be missed. Plainly interpolated, some phonons would be imaginary, and only their correction on a finer mesh of k-points makes them real, so λ is rougher than usual.", "The remaining notes are on the crystal's structure and ground state.", "The crystal lies 121 meV per atom above another structure of this formula, one built by analogy with a form of SiS₂, in space group P2_1/c, whose strongest bonds, judged by their lengths, form a three-dimensional network."]}, "run_times": {"this_property": ["PBEsol single point (3 atoms, 144 k-points): 3 s on 4 vCPUs (AMD EPYC).", "PBEsol relaxation (3 atoms, 576 k-points, 8 steps): 9 s on 4 vCPUs (AMD EPYC).", "PBEsol relaxation (3 atoms, 3,087 k-points, 6 steps): 11 s on 16 vCPUs (AMD EPYC).", "PBEsol+SOC DFPT electron–phonon coupling with its ground state, Boltzmann resistivity and Eliashberg equations, 2 runs (3 atoms): 9.0 min (486 k-points, 18-point q-mesh, 9,216-point fine k- and q-mesh) and 23 min (288 k-points, 36-point q-mesh, 18,432-point fine k- and q-mesh) on 60 vCPUs (Intel Xeon).", "Together these used 32 vCPU-hours."]}}